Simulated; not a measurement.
{"formula": "ZnTe", "space_group": "P6_3mc", "property": "point defect", "of": {"defect": "Co on Zn's site", "site": ["Zn", "2b", "1/3", "2/3", 0.1248]}, "method": {"name": "r²SCAN+rVV10 supercell at one k-point, searched from several starting structures in PBEsol, corrected for its size, and set against HSE06's band edges", "program": "VASP 6.6.1, with our DFT code for the band edges and the permittivity, and pydefect 0.10.1 for the correction", "known_error": "Twenty-nine levels of Ti to Cu, nearly all in tetrahedral semiconductors, were 0.2 eV from measured ones on average, but both in gaps of over 3.5 eV were 0.8 too high; formation energies were 0.5 eV off for Schottky and Frenkel pairs, nearly all in halides, and a like calculation of neutral oxygen vacancies was 0.8 eV off."}, "notes": ["Charges from +3 to −3 were calculated, in a supercell of 112 atoms whose images lie 11.4 Å apart. There, at one mean-value k-point, away from Γ, VASP relaxed 39 defect structures with PBEsol, and then, with r²SCAN+rVV10, the best at each charge that the defect held. A relaxation stops, often at its first step in the second functional, once it is predicted to gain under 4 meV more in the first or 8 meV in the second, and that gain is counted. One that runs out of steps may have up to 50 meV left. The size correction (after Kumagai and Oba) uses a static permittivity of 10.2 to 10.3 by axis. Of three sites it is on the one that is lowest at a charge of +1, by 0.02 and 0.03 eV in PBEsol. Its other charges were started only there, and on another site its levels may differ. Of the four sites that Zn has, only three were calculated.", "Only the nearest neighbours are listed, so longer bonds may be left out.", "The remaining notes are on the crystal's structure and ground state.", "A crystal with this formula and space group has been made, but this one began from another, predicted structure, and needn't have the same arrangement of atoms.", "The gap in r²SCAN+rVV10 is typically 20 to 30% too narrow, by our tests.", "With spin–orbit coupling a gap in r²SCAN+rVV10 is usually too narrow, so it needn't be nearer the real one than the gap without."], "caution": "Some of these results are doubtful; see the notes after them.", "values": {"host_band_gap_eV": 2.33, "stable_charges": [0, -1], "further_charges_may_be_stable": true, "transition_levels": [{"charges": "0/-1", "above_valence_band_eV": 1.39, "below_conduction_band_eV": 0.94}], "formation_energy_with_fermi_level_at_valence_band_top_eV": {"0": 0.37, "-1": 1.75}, "formation_energy_with_fermi_level_in_mid_gap_eV": 0.37, "growth_for_these_energies": {"favours_the_defect": "most", "chemical_potentials_from_elements_at_0_K_eV": {"Co": 0.0, "Zn": -0.78}, "in_equilibrium_with": ["elemental Co", "solid CoTe₂ from the Materials Project"]}, "unpaired_electrons": {"0": 3, "-1": 2}, "capture_of_a_carrier": {"charge_before": -1, "captures": "hole", "zero_phonon_line_eV": 1.39, "relaxation_energy_eV": 0.16, "mean_phonon_energy_meV": 18, "huang_rhys_factor": 9.0, "classical_barrier_to_nonradiative_capture_eV": 2.33, "emission_peak_if_radiative_eV": 1.22, "emission_width_at_300_K_eV": 0.22}}, "structure": {"cell": {"a": 4.297, "c": 28.127}, "sites": [["Zn", "2a", 0, 0, 0], ["Zn", "2b", "1/3", "2/3", 0.1248], ["Zn", "2b", "1/3", "2/3", 0.3752], ["Zn", "2b", "1/3", "2/3", 0.7499], ["Te", "2a", 0, 0, 0.0936], ["Te", "2b", "1/3", "2/3", 0.2184], ["Te", "2b", "1/3", "2/3", 0.4687], ["Te", "2b", "1/3", "2/3", 0.8438]], "relaxed_in": "r²SCAN+rVV10", "starting_structure": "a guess, made by putting other elements into another crystal's structure, and relaxing or resizing it with learned potentials"}, "ground_state": {"method": "r²SCAN+rVV10", "program": "our DFT code", "energy_above_hull_meV_per_atom": 0, "magnetic_order": "none"}, "notes_on_the_results": {"notes": ["Aligned by the mean electrostatic potential, HSE06's valence-band top lies 0.26 eV below r²SCAN+rVV10's, and its conduction-band bottom 0.22 eV above r²SCAN+rVV10's, whose gap is 1.85 eV with the supercell's settings. These values leave out spin–orbit coupling, which narrows the ground state's gap by 0.27 eV. Unless it is said below, a deep level stays put while those edges move, so its depth changes by that edge's shift.", "No positive state was found to be stable in the gap (though the crossing (+3/0) lies only 0.41 eV inside the valence band).", "At a charge of 0, with three unpaired electrons and 88% of the atoms' spin on one Co, it has 4 Te at 2.59 Å, where Zn had 4 Te at 2.63 Å. At a charge of −1, with two unpaired electrons and 97% of the atoms' spin on one Co, it has 4 Te at 2.55 to 2.59 Å, where Zn had 4 Te at 2.63 Å.", "At a charge of −1 the defect can capture a hole from the valence-band top, which frees 1.39 eV. The atoms then move, by 3.1 amu^½ Å in mass-weighted distance, and give 0.16 eV to phonons, so the emission peaks at 1.22 eV. Of that relaxation, 0.02 eV is the correction for the cell's size, mostly for the ions' polarisation beyond it. The motion and its forces are only those within the cell. By the forces that set off that motion, the phonons' mean energy is 18 meV, and so the Huang–Rhys factor is 9.0. That makes the band 0.13 eV wide at half its height in the cold, and 0.22 eV at 300 K. The two states' parabolas cross 2.3 eV up, which is the classical barrier to capture without light. Any error in HSE06's gap passes into these energies. Stiff modes rule the phonons' mean energy, so the Huang–Rhys factor is a lower bound. This isn't the light of a transition within Co's own d or f shells, which wasn't calculated. In our tests in GaN, this method's emission peaks were 0.15 to 0.9 eV too low.", "Where Co has a partly filled d or f shell, its levels are less sure, since r²SCAN misplaces such a shell. At a charge of +3 a state with two unpaired electrons lay lowest in PBEsol, but had some of its charge in a band. So the one that was kept, with no unpaired electrons, may be an excited state, and that charge more stable than it seems. At a charge of −3 a state with two unpaired electrons lay lowest in PBEsol, but had some of its charge in a band. So the one that was kept, with no unpaired electrons, may be an excited state, and that charge more stable than it seems.", "With the Fermi level at the valence-band top, the formation energy is 1.60 eV at a charge of +3 and 7.70 eV at −3. By these runs those charges are never stable, and in a larger cell the defect may not keep them.", "With the Fermi level less than 0.58 eV below the conduction-band bottom its energy is below zero, so it would form until it had pushed the Fermi level back.", "Another form of this crystal is 1 meV per atom lower, so this one may be unstable to a distortion that this supercell can't hold."]}, "run_times": {"this_property": ["Our DFT code, r²SCAN single point, 2 runs (16 atoms): 14 s (27 k-points) and 42 s (162 k-points) on 4 vCPUs (AMD EPYC).", "Our DFT code, r²SCAN single point with band energies (16 atoms, 27 k-points, bands at 32 k-points): 18 s on 16 vCPUs (AMD EPYC).", "Our DFT code, r²SCAN single point with band energies (16 atoms, 27 k-points, bands at 3 k-points): 12 s on 4 vCPUs (AMD EPYC).", "Our DFT code, HSE06 single point with band energies (16 atoms, 27 k-points, bands at 1 k-point): 2.3 min on 16 vCPUs (Intel Xeon).", "Our DFT code, r²SCAN single point with band energies (16 atoms, 49 k-points, bands at 4 k-points): 15 s on 4 vCPUs (Intel Xeon).", "Our DFT code, r²SCAN DFPT Γ-point phonons, permittivity and Born charges with their ground state (16 atoms, 49 k-points, 200-point k-mesh for the density and further k-points of its own for the field's response): 2.6 min on 16 vCPUs (Intel Xeon).", "pydefect, finite-size charge corrections, 43 runs: 2 to 4 s each on 4 vCPUs, summing to 1.9 min.", "Its runs, timed or not, include those on the perfect crystal, and any on an element, but not those behind its hull of competing phases."]}}